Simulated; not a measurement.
{"material": "amorphous Ta₀.₆Al₀.₄O₂.₁ on Si", "family": "amorphous insulators on silicon, germanium and other cubic channels", "design": {"channel": "Si", "host": "Ta", "guest": "Al", "share": 0.4, "nitrogen": 0}, "what": "one periodic stack of amorphous Ta₀.₆Al₀.₄O₂.₁ and Si(001), with two interfaces", "formula": "Al15Ta23O96Si88", "method": "A stack is periodic, with two abrupt interfaces on Si(001), and has no native oxide, interlayer, hydrogen or fixed charge. The insulator has just enough extra anions to take the electrons of the faces' cut bonds. The insulator was melted and quenched between the faces by the learned potential PET-MAD, with every mass set to 25 u, under restraints that keep the channel whole, its back bonds free of anions, the anions apart and the film unpolarised. Then r²SCAN relaxed it for up to about eight steps at one k-point, with the channel's inner planes held, and lined up the two sides by the potentials at their atoms. The insulator's edges are medians over 6 cells of the glass alone, which PET-MAD quenched and r²SCAN relaxed. They are from PBE0 with 1/ε∞ of exact exchange, in one snapshot of PET-MAD's zero-point and 300 K vibrations. The channel's edges are HSE06's at r²SCAN's lattice, with the valence edge raised as spin–orbit coupling raises r²SCAN's. The code is our DFT code, but for the channel's lattice and spin–orbit shift and the glass's ε∞, which are VASP's.", "check_against_measurements": {"summary": "This method failed its check, against internal photoemission from one group on 12 channels and photoemission from seven groups on silicon. Between channels, a change in the insulator's conduction edge over the channel's valence edge was 0.68 eV off (root mean square), where 0.5 was allowed and predicting no change gives 0.70. A change of insulator was 0.69 eV off for electrons, against 0.64, and 0.87 for holes, against 0.92. Without silica, both were about twice as far off as predicting no change. Against internal photoemission, the conduction edges of insulators other than silica lay 0.5 eV too low on silicon, on average, and 0.5 eV too high on germanium. Barriers for holes were 0.7 eV too high on average, and Al₂O₃'s and HfO₂'s on silicon 0.9 to 2.3 eV too high. Nine of the alloy channels weren't compared, SiGe among them. The channel's gap, which the barrier for electrons subtracts, is unchecked, as are the density, the permittivity and the bonds.", "properties": {}}, "caveats": ["The potential feels no long-range field, and it sets where the ions near the interface end up, and so the interface's dipole. Melting eight pairs again in r²SCAN moved their mean barriers by up to 0.7 eV, and the standard errors leave that out.", "A stack has a gap if r²SCAN gives it over 0.3 eV at its one k-point. The others are averaged in, and the mean is unsound if they are the majority.", "By our own rule, a cell is partly crystallised if its cations' strongest Bragg peak is over half a perfect crystal's. Glassy ones have 0.15 to 0.4 of it, and some lie between.", "The hybrid's gaps of these glasses can miss those of real films by about 2 eV either way. Silica's is 9.9 eV against a measured 8.9 (Afanas'ev and Stesmans, 2000)."], "against_photoemission": "This very pair wasn't compared. In the check's Ta₂O₅ on Si, the barrier for holes is 0.53 eV above one group's measured value. This design may miss by another amount.", "this_stack": {"electron_barrier_ev": 0.708, "hole_barrier_ev": 4.539, "r2scan_gap_at_one_k_point_ev": 0.393}, "mean_of_all_stacks": {"electron_barrier_ev": 0.922, "hole_barrier_ev": 4.327, "percent_with_a_gap": 100.0}, "partly_crystallised": false, "strongest_bragg_peak_of_the_cations": 0.217, "mean_atom_of_the_channel_faces": {"bonds_to_insulator_anions": 2.0, "bonds_to_insulator_cations": 0.0, "bonds_along_the_face": 0.0, "share_with_under_four_bonds": 0.0}, "largest_force_left_ev_angstrom": 0.271, "quench_ps": 13.8, "structure_from_learned_potential": {"lattice_angstrom": [[10.88, 0.0, 0.0], [0.0, 10.88, 0.0], [0.0, 0.0, 31.431]], "sites_fractional": [["Si", 0.9831, 0.9887, 0.4364], ["Si", 0.2823, 0.2662, 0.4304], ["Si", 0.0102, 0.533, 0.4367], ["Si", 0.2194, 0.7352, 0.4321], ["Si", 0.517, 0.0164, 0.4305], ["Si", 0.7241, 0.2239, 0.4361], ["Si", 0.4688, 0.4877, 0.4353], ["Si", 0.7841, 0.7755, 0.4327], ["Si", 0.1211, 0.3767, 0.3953], ["Si", 0.3829, 0.1282, 0.3855], ["Si", 0.1203, 0.8817, 0.3896], ["Si", 0.3672, 0.6279, 0.3902], ["Si", 0.6257, 0.3819, 0.3948], ["Si", 0.874, 0.1271, 0.3921], ["Si", 0.6291, 0.8727, 0.3907], ["Si", 0.8803, 0.632, 0.3876], ["Si", 0.0003, 0.2525, 0.3489], ["Si", 0.2506, 0.0016, 0.3463], ["Si", 0.0035, 0.7549, 0.3447], ["Si", 0.245, 0.4978, 0.3476], ["Si", 0.5083, 0.2573, 0.3458], ["Si", 0.7515, 0.0008, 0.3469], ["Si", 0.5004, 0.749, 0.3477], ["Si", 0.7501, 0.5016, 0.3482], ["Si", 0.125, 0.125, 0.3029], ["Si", 0.375, 0.375, 0.3029], ["Si", 0.125, 0.625, 0.3029], ["Si", 0.375, 0.875, 0.3029], ["Si", 0.625, 0.125, 0.3029], ["Si", 0.875, 0.375, 0.3029], ["Si", 0.625, 0.625, 0.3029], ["Si", 0.875, 0.875, 0.3029], ["Si", 0.0, 0.0, 0.2596], ["Si", 0.25, 0.25, 0.2596], ["Si", 0.0, 0.5, 0.2596], ["Si", 0.25, 0.75, 0.2596], ["Si", 0.5, 0.0, 0.2596], ["Si", 0.75, 0.25, 0.2596], ["Si", 0.5, 0.5, 0.2596], ["Si", 0.75, 0.75, 0.2596], ["Si", 0.125, 0.375, 0.2163], ["Si", 0.375, 0.125, 0.2163], ["Si", 0.125, 0.875, 0.2163], ["Si", 0.375, 0.625, 0.2163], ["Si", 0.625, 0.375, 0.2163], ["Si", 0.875, 0.125, 0.2163], ["Si", 0.625, 0.875, 0.2163], ["Si", 0.875, 0.625, 0.2163], ["Si", 0.0, 0.25, 0.1731], ["Si", 0.25, 0.0, 0.1731], ["Si", 0.0, 0.75, 0.1731], ["Si", 0.25, 0.5, 0.1731], ["Si", 0.5, 0.25, 0.1731], ["Si", 0.75, 0.0, 0.1731], ["Si", 0.5, 0.75, 0.1731], ["Si", 0.75, 0.5, 0.1731], ["Si", 0.125, 0.125, 0.1298], ["Si", 0.375, 0.375, 0.1298], ["Si", 0.125, 0.625, 0.1298], ["Si", 0.375, 0.875, 0.1298], ["Si", 0.625, 0.125, 0.1298], ["Si", 0.875, 0.375, 0.1298], ["Si", 0.625, 0.625, 0.1298], ["Si", 0.875, 0.875, 0.1298], ["Si", 0.998, 0.0002, 0.0861], ["Si", 0.2588, 0.2455, 0.0868], ["Si", 0.9972, 0.4973, 0.0871], ["Si", 0.2518, 0.752, 0.0857], ["Si", 0.5005, 0.9963, 0.0853], ["Si", 0.7574, 0.2456, 0.0854], ["Si", 0.4981, 0.5012, 0.0864], ["Si", 0.7552, 0.7474, 0.0858], ["Si", 0.1245, 0.3672, 0.0476], ["Si", 0.3817, 0.1235, 0.04], ["Si", 0.1219, 0.8745, 0.0429], ["Si", 0.3765, 0.6268, 0.0419], ["Si", 0.6267, 0.3761, 0.0454], ["Si", 0.875, 0.1148, 0.0397], ["Si", 0.6293, 0.8694, 0.0425], ["Si", 0.8735, 0.6178, 0.0413], ["Si", 0.0285, 0.2263, 0.0012], ["Si", 0.2292, 0.0161, 0.0003], ["Si", 0.018, 0.726, 0.0007], ["Si", 0.2203, 0.5171, 0.0069], ["Si", 0.5368, 0.2332, 0.0], ["Si", 0.6811, 0.0101, 0.9886], ["Si", 0.5296, 0.7213, 0.9982], ["Si", 0.7316, 0.5044, 0.9985], ["O", 0.1063, 0.4854, 0.8007], ["O", 0.9909, 0.3164, 0.9618], ["O", 0.2203, 0.4605, 0.7302], ["O", 0.0237, 0.5063, 0.6678], ["O", 0.66, 0.6598, 0.5517], ["O", 0.5565, 0.2223, 0.5547], ["O", 0.2837, 0.3859, 0.8724], ["Al", 0.7273, 0.961, 0.736], ["Ta", 0.0118, 0.0886, 0.8667], ["O", 0.6688, 0.0566, 0.7973], ["Ta", 0.5654, 0.6353, 0.9062], ["O", 0.9711, 0.9248, 0.8849], ["Al", 0.1576, 0.1169, 0.5067], ["O", 0.1454, 0.6814, 0.6333], ["O", 0.7388, 0.3295, 0.6055], ["O", 0.0375, 0.0456, 0.4794], ["Al", 0.1465, 0.3608, 0.7676], ["O", 0.2344, 0.2556, 0.7956], ["O", 0.5072, 0.7691, 0.9493], ["O", 0.5764, 0.0825, 0.8851], ["Ta", 0.5584, 0.2838, 0.8932], ["Al", 0.6029, 0.9808, 0.6601], ["Ta", 0.5014, 0.6302, 0.5359], ["Ta", 0.6966, 0.4377, 0.7434], ["O", 0.7053, 0.617, 0.7072], ["O", 0.5676, 0.9737, 0.7193], ["O", 0.5416, 0.0028, 0.9659], ["O", 0.5018, 0.5567, 0.4812], ["O", 0.7543, 0.3181, 0.7806], ["O", 0.7867, 0.8364, 0.7662], ["O", 0.5644, 0.3736, 0.7189], ["O", 0.5047, 0.0385, 0.6216], ["O", 0.6721, 0.1599, 0.995], ["O", 0.1215, 0.629, 0.4475], ["Ta", 0.1752, 0.8252, 0.6684], ["Ta", 0.715, 0.273, 0.5447], ["Al", 0.8715, 0.56, 0.6865], ["Ta", 0.5994, 0.9574, 0.8428], ["Al", 0.7871, 0.1648, 0.7914], ["O", 0.667, 0.1577, 0.6679], ["O", 0.7531, 0.7009, 0.4768], ["O", 0.4268, 0.5241, 0.5745], ["O", 0.2698, 0.8211, 0.7779], ["O", 0.4841, 0.7074, 0.7371], ["O", 0.7356, 0.6987, 0.9151], ["Ta", 0.653, 0.3209, 0.6555], ["Ta", 0.8417, 0.8378, 0.9154], ["O", 0.9453, 0.4361, 0.8748], ["Al", 0.8769, 0.842, 0.6551], ["O", 0.781, 0.4381, 0.9549], ["O", 0.0212, 0.259, 0.6113], ["O", 0.1428, 0.2679, 0.5322], ["O", 0.7384, 0.4444, 0.5338], ["Ta", 0.2564, 0.5182, 0.9066], ["O", 0.9066, 0.1629, 0.9067], ["Al", 0.3597, 0.8914, 0.5043], ["O", 0.4572, 0.8828, 0.8743], ["O", 0.2517, 0.171, 0.4669], ["O", 0.2913, 0.9444, 0.9594], ["O", 0.2949, 0.1831, 0.5956], ["O", 0.3813, 0.6297, 0.9046], ["O", 0.4583, 0.2622, 0.8461], ["O", 0.5003, 0.263, 0.9503], ["O", 0.0812, 0.4883, 0.5821], ["Ta", 0.8768, 0.3388, 0.9152], ["O", 0.3434, 0.1117, 0.8982], ["Ta", 0.9985, 0.1152, 0.7212], ["O", 0.6173, 0.1219, 0.4424], ["O", 0.8854, 0.6785, 0.6469], ["O", 0.1244, 0.6235, 0.9895], ["Ta", 0.2756, 0.2161, 0.8514], ["O", 0.893, 0.93, 0.6094], ["Al", 0.4258, 0.4671, 0.6269], ["O", 0.8343, 0.09, 0.742], ["O", 0.7924, 0.4076, 0.6915], ["Ta", 0.5446, 0.6579, 0.6808], ["Ta", 0.1956, 0.5327, 0.676], ["Al", 0.236, 0.0348, 0.5839], ["O", 0.9182, 0.6542, 0.5624], ["O", 0.4866, 0.3099, 0.6319], ["O", 0.9818, 0.101, 0.6636], ["O", 0.2094, 0.9325, 0.6247], ["O", 0.7579, 0.9212, 0.6813], ["O", 0.1098, 0.0154, 0.7483], ["Ta", 0.8056, 0.6728, 0.7805], ["Ta", 0.2082, 0.643, 0.7769], ["O", 0.8766, 0.6436, 0.8316], ["O", 0.1802, 0.6833, 0.7149], ["O", 0.9209, 0.1349, 0.8197], ["O", 0.5638, 0.8045, 0.6549], ["O", 0.2661, 0.7996, 0.4744], ["O", 0.5594, 0.461, 0.9025], ["Al", 0.507, 0.6729, 0.7969], ["O", 0.5678, 0.669, 0.8503], ["O", 0.901, 0.578, 0.7439], ["O", 0.0172, 0.8654, 0.6844], ["O", 0.3756, 0.3754, 0.4481], ["O", 0.1223, 0.2215, 0.8814], ["O", 0.8805, 0.8825, 0.4484], ["O", 0.7257, 0.2912, 0.8833], ["O", 0.9543, 0.7735, 0.9563], ["O", 0.93, 0.5211, 0.4811], ["Ta", 0.4255, 0.8964, 0.7458], ["O", 0.7703, 0.9532, 0.9509], ["O", 0.3595, 0.6038, 0.8016], ["O", 0.6532, 0.5752, 0.7842], ["O", 0.7567, 0.2507, 0.4862], ["O", 0.1299, 0.1222, 0.9851], ["O", 0.2614, 0.4154, 0.6342], ["O", 0.2752, 0.0061, 0.5313], ["Al", 0.0223, 0.5648, 0.8434], ["O", 0.266, 0.453, 0.9623], ["Ta", 0.151, 0.3337, 0.5858], ["Ta", 0.8148, 0.5955, 0.5207], ["Al", 0.2149, 0.9735, 0.7886], ["O", 0.425, 0.78, 0.5393], ["O", 0.6181, 0.6001, 0.9835], ["O", 0.3646, 0.0305, 0.7755], ["Al", 0.4595, 0.176, 0.5994], ["O", 0.3746, 0.5927, 0.6657], ["O", 0.1151, 0.5936, 0.8895], ["O", 0.1741, 0.0415, 0.8369], ["O", 0.0395, 0.2721, 0.7374], ["O", 0.5311, 0.8433, 0.7966], ["O", 0.0803, 0.0588, 0.5662], ["O", 0.3214, 0.8807, 0.6979], ["O", 0.472, 0.9576, 0.4742], ["Al", 0.0046, 0.6116, 0.6085], ["Ta", 0.9472, 0.0904, 0.6003], ["O", 0.0958, 0.7033, 0.8141], ["Ta", 0.4266, 0.9797, 0.922], ["O", 0.8232, 0.1442, 0.5637], ["O", 0.5809, 0.5134, 0.6458], ["O", 0.7355, 0.8854, 0.8638]]}, "structure_after_r2scan": {"lattice_angstrom": [[10.88, 0.0, 0.0], [0.0, 10.88, 0.0], [0.0, 0.0, 31.431]], "sites_fractional": [["Si", 0.9828, 0.9852, 0.4345], ["Si", 0.2818, 0.2635, 0.428], ["Si", 0.0106, 0.5299, 0.434], ["Si", 0.2198, 0.7313, 0.4303], ["Si", 0.515, 0.0142, 0.4285], ["Si", 0.7222, 0.2204, 0.4336], ["Si", 0.4681, 0.4836, 0.4335], ["Si", 0.7847, 0.7719, 0.4316], ["Si", 0.1197, 0.3734, 0.3947], ["Si", 0.3822, 0.1264, 0.3838], ["Si", 0.1215, 0.8799, 0.3892], ["Si", 0.3681, 0.6256, 0.3895], ["Si", 0.6261, 0.3809, 0.3942], ["Si", 0.8738, 0.125, 0.3914], ["Si", 0.6281, 0.8693, 0.3907], ["Si", 0.8796, 0.63, 0.3866], ["Si", 0.9993, 0.2508, 0.348], ["Si", 0.2496, 0.0003, 0.3454], ["Si", 0.0034, 0.7545, 0.3443], ["Si", 0.2442, 0.4963, 0.3472], ["Si", 0.5081, 0.2564, 0.3452], ["Si", 0.7502, 0.9985, 0.3467], ["Si", 0.4998, 0.7478, 0.347], ["Si", 0.7495, 0.5005, 0.3473], ["Si", 0.125, 0.125, 0.3029], ["Si", 0.375, 0.375, 0.3029], ["Si", 0.125, 0.625, 0.3029], ["Si", 0.375, 0.875, 0.3029], ["Si", 0.625, 0.125, 0.3029], ["Si", 0.875, 0.375, 0.3029], ["Si", 0.625, 0.625, 0.3029], ["Si", 0.875, 0.875, 0.3029], ["Si", 0.0, 0.0, 0.2596], ["Si", 0.25, 0.25, 0.2596], ["Si", 0.0, 0.5, 0.2596], ["Si", 0.25, 0.75, 0.2596], ["Si", 0.5, 0.0, 0.2596], ["Si", 0.75, 0.25, 0.2596], ["Si", 0.5, 0.5, 0.2596], ["Si", 0.75, 0.75, 0.2596], ["Si", 0.125, 0.375, 0.2163], ["Si", 0.375, 0.125, 0.2163], ["Si", 0.125, 0.875, 0.2163], ["Si", 0.375, 0.625, 0.2163], ["Si", 0.625, 0.375, 0.2163], ["Si", 0.875, 0.125, 0.2163], ["Si", 0.625, 0.875, 0.2163], ["Si", 0.875, 0.625, 0.2163], ["Si", 0.0, 0.25, 0.1731], ["Si", 0.25, 0.0, 0.1731], ["Si", 0.0, 0.75, 0.1731], ["Si", 0.25, 0.5, 0.1731], ["Si", 0.5, 0.25, 0.1731], ["Si", 0.75, 0.0, 0.1731], ["Si", 0.5, 0.75, 0.1731], ["Si", 0.75, 0.5, 0.1731], ["Si", 0.125, 0.125, 0.1298], ["Si", 0.375, 0.375, 0.1298], ["Si", 0.125, 0.625, 0.1298], ["Si", 0.375, 0.875, 0.1298], ["Si", 0.625, 0.125, 0.1298], ["Si", 0.875, 0.375, 0.1298], ["Si", 0.625, 0.625, 0.1298], ["Si", 0.875, 0.875, 0.1298], ["Si", 0.9972, 0.0008, 0.0874], ["Si", 0.2571, 0.2471, 0.0862], ["Si", 0.9967, 0.4984, 0.0868], ["Si", 0.2481, 0.7545, 0.0869], ["Si", 0.4972, 0.9985, 0.0849], ["Si", 0.7502, 0.2514, 0.0854], ["Si", 0.4988, 0.4996, 0.0865], ["Si", 0.7505, 0.7506, 0.0854], ["Si", 0.1273, 0.373, 0.0461], ["Si", 0.3738, 0.1202, 0.0386], ["Si", 0.1148, 0.8733, 0.044], ["Si", 0.3744, 0.6294, 0.0447], ["Si", 0.6183, 0.3728, 0.0417], ["Si", 0.8805, 0.1266, 0.0425], ["Si", 0.6233, 0.8735, 0.0409], ["Si", 0.8669, 0.6164, 0.042], ["Si", 0.0275, 0.2344, 0.0012], ["Si", 0.2145, 0.0145, 0.0008], ["Si", 0.0119, 0.7237, 0.0022], ["Si", 0.2234, 0.5262, 0.0065], ["Si", 0.5297, 0.2199, 0.9974], ["Si", 0.7333, 0.0216, 0.0015], ["Si", 0.5198, 0.7232, 0.9996], ["Si", 0.7235, 0.5103, 0.9974], ["O", 0.1128, 0.4905, 0.7986], ["O", 0.9837, 0.3173, 0.9607], ["O", 0.2267, 0.4312, 0.7265], ["O", 0.0279, 0.4976, 0.6663], ["O", 0.6617, 0.649, 0.55], ["O", 0.561, 0.2137, 0.5533], ["O", 0.2645, 0.3799, 0.8755], ["Al", 0.7268, 0.9574, 0.7375], ["Ta", 0.0078, 0.0855, 0.8689], ["O", 0.6757, 0.0402, 0.7901], ["Ta", 0.5513, 0.6452, 0.9027], ["O", 0.9764, 0.9284, 0.8913], ["Al", 0.1614, 0.109, 0.5036], ["O", 0.1532, 0.67, 0.6328], ["O", 0.7428, 0.3247, 0.604], ["O", 0.0382, 0.04, 0.478], ["Al", 0.1499, 0.3563, 0.7693], ["O", 0.2287, 0.2503, 0.7999], ["O", 0.4722, 0.7649, 0.9515], ["O", 0.6057, 0.11, 0.8738], ["Ta", 0.558, 0.2891, 0.8928], ["Al", 0.6099, 0.9727, 0.6589], ["Ta", 0.5022, 0.6233, 0.5346], ["Ta", 0.7051, 0.4288, 0.7419], ["O", 0.7102, 0.6101, 0.7034], ["O", 0.568, 0.9692, 0.7168], ["O", 0.5046, 0.0105, 0.9618], ["O", 0.5035, 0.5508, 0.4798], ["O", 0.7567, 0.3065, 0.7786], ["O", 0.7895, 0.8259, 0.7641], ["O", 0.5725, 0.3672, 0.7165], ["O", 0.5114, 0.0302, 0.6203], ["O", 0.6633, 0.1504, 0.9906], ["O", 0.1213, 0.6254, 0.4453], ["Ta", 0.1838, 0.8138, 0.6668], ["Ta", 0.7193, 0.2648, 0.5425], ["Al", 0.8748, 0.5531, 0.6854], ["Ta", 0.611, 0.9635, 0.8443], ["Al", 0.7916, 0.1539, 0.7902], ["O", 0.6737, 0.1506, 0.6655], ["O", 0.7573, 0.6974, 0.4763], ["O", 0.4275, 0.5172, 0.5734], ["O", 0.2689, 0.8241, 0.7783], ["O", 0.4912, 0.7043, 0.736], ["O", 0.7143, 0.7201, 0.916], ["Ta", 0.658, 0.3144, 0.6538], ["Ta", 0.8373, 0.8434, 0.9185], ["O", 0.9548, 0.4333, 0.872], ["Al", 0.8813, 0.836, 0.6555], ["O", 0.7805, 0.454, 0.9531], ["O", 0.0273, 0.2536, 0.6108], ["O", 0.1436, 0.2543, 0.5317], ["O", 0.7457, 0.4362, 0.5322], ["Ta", 0.2594, 0.5252, 0.9043], ["O", 0.894, 0.1739, 0.9026], ["Al", 0.3605, 0.8844, 0.5027], ["O", 0.5017, 0.8686, 0.8791], ["O", 0.2535, 0.1672, 0.4645], ["O", 0.2548, 0.9364, 0.9579], ["O", 0.3002, 0.1727, 0.5941], ["O", 0.3726, 0.6476, 0.8915], ["O", 0.4467, 0.2755, 0.849], ["O", 0.4957, 0.2599, 0.9478], ["O", 0.0892, 0.4792, 0.5805], ["Ta", 0.8742, 0.3497, 0.9135], ["O", 0.3558, 0.0765, 0.8889], ["Ta", 0.0021, 0.1164, 0.7214], ["O", 0.6137, 0.121, 0.4408], ["O", 0.8933, 0.6725, 0.6465], ["O", 0.1221, 0.6275, 0.9891], ["Ta", 0.273, 0.2055, 0.8557], ["O", 0.891, 0.9262, 0.6101], ["Al", 0.43, 0.4599, 0.6258], ["O", 0.8396, 0.0842, 0.7398], ["O", 0.7985, 0.3997, 0.6892], ["Ta", 0.5499, 0.6519, 0.6796], ["Ta", 0.2011, 0.5172, 0.6767], ["Al", 0.2379, 0.0253, 0.5826], ["O", 0.9235, 0.6423, 0.5621], ["O", 0.4912, 0.3018, 0.6301], ["O", 0.9884, 0.0972, 0.6637], ["O", 0.2216, 0.9178, 0.6228], ["O", 0.761, 0.9131, 0.6821], ["O", 0.1144, 0.0138, 0.7461], ["Ta", 0.8073, 0.6652, 0.7808], ["Ta", 0.2103, 0.6515, 0.7784], ["O", 0.8779, 0.6374, 0.832], ["O", 0.1838, 0.6682, 0.7158], ["O", 0.9242, 0.1254, 0.8186], ["O", 0.5696, 0.7957, 0.6522], ["O", 0.2658, 0.7929, 0.4733], ["O", 0.5414, 0.4727, 0.9053], ["Al", 0.5114, 0.6706, 0.7952], ["O", 0.5818, 0.6563, 0.846], ["O", 0.8962, 0.563, 0.744], ["O", 0.0266, 0.8563, 0.6823], ["O", 0.3736, 0.3728, 0.4464], ["O", 0.1282, 0.2003, 0.8898], ["O", 0.8798, 0.88, 0.4467], ["O", 0.722, 0.3244, 0.8814], ["O", 0.9455, 0.7664, 0.9573], ["O", 0.9316, 0.5152, 0.4789], ["Ta", 0.4308, 0.8959, 0.7461], ["O", 0.7758, 0.9601, 0.955], ["O", 0.3626, 0.6033, 0.7996], ["O", 0.6565, 0.5669, 0.7805], ["O", 0.7582, 0.245, 0.484], ["O", 0.1208, 0.1243, 0.9848], ["O", 0.2669, 0.4053, 0.6331], ["O", 0.2732, 0.9987, 0.5294], ["Al", 0.0261, 0.5651, 0.8431], ["O", 0.2807, 0.4766, 0.961], ["Ta", 0.1571, 0.3243, 0.5844], ["Ta", 0.8191, 0.589, 0.5196], ["Al", 0.2154, 0.9784, 0.7879], ["O", 0.4291, 0.7749, 0.5373], ["O", 0.6121, 0.6093, 0.9828], ["O", 0.365, 0.0314, 0.7734], ["Al", 0.4652, 0.1671, 0.598], ["O", 0.3779, 0.5823, 0.6656], ["O", 0.1143, 0.5961, 0.89], ["O", 0.166, 0.0393, 0.8358], ["O", 0.0376, 0.2726, 0.7396], ["O", 0.5296, 0.8424, 0.7963], ["O", 0.0807, 0.0457, 0.5683], ["O", 0.3264, 0.8685, 0.6983], ["O", 0.4679, 0.9559, 0.472], ["Al", 0.0124, 0.6013, 0.608], ["Ta", 0.9482, 0.0851, 0.6009], ["O", 0.0938, 0.7071, 0.8152], ["Ta", 0.4048, 0.9419, 0.9261], ["O", 0.8301, 0.1403, 0.5619], ["O", 0.5834, 0.5063, 0.6442], ["O", 0.7552, 0.8994, 0.8626]]}, "definitions": "The barrier for holes is the channel's valence edge less the insulator's, and that for electrons is the insulator's conduction edge less the channel's. By our own rule, the glass's valence edge passes over one filled level for every 20 anions, which in oxides usually puts it 0.2 to 0.7 eV under the highest, and with nitrogen can put it further. Its conduction edge passes over up to as many empty levels that are spread over fewer than ten atoms.", "run_times": ["r²SCAN and HSE06 on the channel's crystal in our DFT code (8 atoms): 26 s on 16 vCPUs (Intel Xeon).", "melt, quench and vibrations of the glass with PET-MAD, 6 runs (105 atoms): 1,544 to 1,998 s each on 4 vCPUs (AMD EPYC, Intel Xeon).", "r²SCAN relaxation of the glass in our DFT code, 6 runs (105 atoms): 143 to 488 s each on 16 vCPUs (AMD EPYC).", "levels of the glass in our DFT code, once with HSE06 and twice with dielectric-dependent PBE0, 6 runs (105 atoms): 181 to 343 s each on 16 vCPUs (AMD EPYC).", "melt and quench of the insulator on the channel with PET-MAD, 10 runs (222 atoms): 1,376 to 5,538 s each on 16 vCPUs (AMD EPYC).", "r²SCAN relaxation of the stack in our DFT code, 10 runs (222 atoms): 93 to 482 s each on 16 vCPUs (AMD EPYC, Intel Xeon)."]}